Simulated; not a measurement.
{"formula": "MnGe3Br8", "space_group": "R-3m", "property": "altermagnetism and spin splitting", "method": {"name": "r²SCAN+U+rVV10 (U = 1.7 eV on Mn)", "program": "dft", "known_error": "Its classing of a given order agreed with a second analysis for all 137 antiferromagnets in our tests, so it is as sure as the calculated order and structure."}, "notes": ["The remaining notes are on the crystal's structure and ground state.", "In our tests on five chlorides and bromides, the gap in r²SCAN with a U was up to 1.5 eV too narrow.", "r²SCAN+U+rVV10 can choose the wrong magnetic order, or give one to a crystal that really has none."], "structure": {"cell": {"a": 7.941, "c": 18.941}, "sites": [["Mn", "3a", 0, 0, 0], ["Ge", "9e", 0.5, 0, 0], ["Br", "6c", 0, 0, 0.248], ["Br", "18h", 0.161, 0.839, 0.0825]], "relaxed_in": "r²SCAN+U+rVV10 (U = 1.7 eV on Mn)", "starting_structure": "a calculated one from the Alexandria database"}, "values": {"is_altermagnet": false, "largest_spin_moment_within_a_sphere_μB": 4.57}, "ground_state": {"method": "r²SCAN+U+rVV10", "program": "dft", "energy_above_hull_meV_per_atom": 14, "magnetic_order": "antiferromagnetic"}, "notes_on_the_results": {"notes": ["In the calculated order, spins are opposed in 2/3 of the Mn–Mn pairs at 7.80 Å and in 2/3 at 7.94 Å. The real crystal's pattern can be another.", "It isn't an altermagnet, since a translation takes one spin's atoms to the other's, which makes the two spins' bands the same at every k-point. None of the orders that were searched is one.", "The remaining notes are on the crystal's structure and ground state.", "The crystal's relaxation began in space group C2/m with 12 atoms in the primitive cell, and ended within 0.03 Å of the higher symmetry of space group R-3m.", "The spins lie 7.8 Å or more apart and hardly couple, so they would be paramagnetic at all but the lowest temperatures."]}}